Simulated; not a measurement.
{"formula": "K4Ge(P2S6)2", "space_group": "C2/c", "property": "the band gap in the modified Becke–Johnson potential, a semilocal stand-in for a hybrid", "method": {"name": "the mBJ potential, starting from the crystal as relaxed in r²SCAN+rVV10", "program": "VASP 6.6.1", "run_in": "mBJ", "in_general": "Tran and Blaha's potential (2009) is made for gaps. It is self-consistent on the ground state's structure and magnetic order, without spin–orbit coupling. In our tests against measured gaps, it erred by 0.2 eV without bias for 29 common s–p semiconductors, where r²SCAN was 0.55 too low. mBJ averaged 0.7 too low for wide-gap insulators, 0.4 for empty d shells and 1.3 for copper(I). Open d shells can be far off. VASP gives the potential and its levels, and our own scripts find the band edges.", "caveats": ["The authors of mBJ fitted its two parameters to the measured band gaps of 23 solids, and this crystal may have been among them."]}, "values": {"band_gap_in_mBJ_in_eV": 2.92, "excess_of_the_least_direct_gap_over_the_band_gap_in_mBJ_in_eV": 0.03}, "structure": {"cell": {"a": 11.992, "b": 7.764, "c": 23.176, "beta": 99.81}, "sites": [["K", "8f", 0.0972, 0.0883, 0.1857], ["K", "8f", 0.1845, 0.4766, 0.545], ["Ge", "4e", 0, 0.541, 0.25], ["P", "8f", 0.0963, 0.2844, 0.8748], ["P", "8f", 0.1494, 0.437, 0.3839], ["S", "8f", 0.0409, 0.2999, 0.4199], ["S", "8f", 0.0678, 0.323, 0.6789], ["S", "8f", 0.0789, 0.2067, 0.9532], ["S", "8f", 0.1444, 0.3748, 0.2918], ["S", "8f", 0.1915, 0.1484, 0.8289], ["S", "8f", 0.1906, 0.0686, 0.5777]], "relaxed_in": "r²SCAN+rVV10", "starting_structure": "a measured one from the Crystallography Open Database"}, "notes_on_the_results": {"notes": ["Band gap in mBJ, by VASP, on the structure that r²SCAN+rVV10 gave: 2.92 eV, indirect, from a point near k = (0.37, 0, −0.62) to a point near k = (0, 0.17, 0). At their nearest, the two edges' k-points lie 0.27 Å⁻¹ apart. The least direct gap is 2.94 eV, at Γ. Here k is in the reciprocal axes of the conventional cell.", "The potential's strength c, which follows from the cell's mean of |∇ρ|/ρ, is 1.30. Becke and Johnson's own potential has c = 1.", "Band gap in r²SCAN+rVV10 itself, by our DFT code in the ground state: 2.44 eV, indirect, from a point near k = (0.38, 0, −0.61) to a point near k = (0, 0.18, 0)."]}, "run_times": {"this_calculation": ["VASP, mBJ ground state and band-edge search (42 atoms, 12 k-points): 46 min on 16 vCPUs (AMD EPYC)."]}}